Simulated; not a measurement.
{"formula": "Cs2GeBr5F", "space_group": "I4mm", "property": "refractive index and optical absorption", "method": {"name": "r²SCAN+rVV10 by independent particles, moved to HSE06's gap, without excitons, local fields, phonons or spin–orbit coupling", "program": "dft", "known_error": "In our tests on 54 crystals with direct gaps over 1.2 eV, it missed the refractive index measured below the gap by 3% on average, while Abbe numbers were about a quarter too high, and absorption near the edge was often only half the measured."}, "notes": ["The onsets share the error of HSE06's gap. In our tests on 31 oxides and halides of Zn, Cd, Ga, In, Ge, Sn or Sb, HSE06's gap was nearly always narrower than the measured one, by 0.55 eV on average.", "The remaining notes are on the crystal's structure and ground state.", "The gap of a halide in r²SCAN+rVV10 is typically 25 to 35% too narrow, by our tests."], "values": {"refractive_index_at_long_wavelengths": 1.84, "electronic_permittivity": 3.38, "refractive_index_at_589_nm": 1.91, "refractive_index_at_589_nm_by_polarisation": {"across c": 1.92, "along c": 1.88}, "birefringence_at_long_wavelengths": 0.04, "birefringence_at_589_nm": 0.041, "abbe_number": null, "onset_of_direct_absorption_at_1_per_μm_eV": 2.72, "onset_above_band_gap_eV": 0.41, "onset_of_direct_absorption_at_10_per_μm_eV": 3.49, "direct_absorption_at_589_nm_per_μm": 0, "efficiency_of_an_ideal_solar_cell_0.5_μm_thick_by_direct_absorption_percent": 7.9}, "structure": {"cell": {"a": 7.458, "c": 10.499}, "sites": [["Cs", "4b", 0, 0.5, 0], ["Ge", "2a", 0, 0, 0.2505], ["Br", "2a", 0, 0, 0.0122], ["Br", "8c", 0.2367, 0.2367, 0.2522], ["F", "2a", 0, 0, 0.4211]], "relaxed_in": "r²SCAN+rVV10", "starting_structure": "a calculated one from the Alexandria database"}, "ground_state": {"method": "r²SCAN+rVV10", "program": "dft", "energy_above_hull_meV_per_atom": 30, "magnetic_order": "none"}, "notes_on_the_results": {"notes": ["Every transition is moved up by 0.76 eV, which makes the least direct gap 2.31 eV, as in HSE06. That is also its band gap.", "The transition across r²SCAN+rVV10's least direct gap, at Γ, is forbidden or nearly so: its Kane energy 2|p|²/m is under 0.01 eV. The first transition at that point whose mean Kane energy is 1 eV or more lies 2.86 eV higher.", "Direct absorption that is under 1 per μm, but can still matter in a thick piece, begins at the least direct gap of 2.31 eV.", "Some polarisation reaches 1 per μm at 2.62 eV, and at 2.84 eV all of them do, a spread of 0.22 eV. By axis, it is first reached at 2.62 eV across c and 2.84 eV along c.", "Up to 9 eV, the mean ε₂, smoothed by 0.1 eV, has 5 peaks, of which the lowest in energy and the most prominent are 1.3 at 3.6 eV, 1.4 at 6.0 eV, 4.4 at 7.9 eV and 5.1 at 8.8 eV.", "The mean index rises by 0.0944 from 656 to 486 nm, for an Abbe number of 9.6, which doesn't count, since the crystal absorbs at or near those wavelengths.", "Sunlight (AM1.5G) offers 8.8 mA/cm² above the band gap of 2.31 eV, of which a film 500 nm thick on a mirror, with no reflection at its front, absorbs 4.3. With only the radiative loss of a perfect absorber with that gap, a film's efficiency would be 7.9%."]}, "run_times": {"this_property": ["HSE06 single point with band energies (9 atoms, 3×3×3 k-mesh, bands at 3 k-points): 16 s on 16 vCPUs (Intel Xeon).", "r²SCAN+rVV10 single point with independent-particle optics (9 atoms, 75 k-points, 88 bands, k·p interpolation between the k-points): 67 s on 4 vCPUs (Intel Xeon).", "r²SCAN+rVV10 single point with independent-particle optics (9 atoms, 75 k-points, 1 k-point for the optics, 19 empty bands): 46 s on 4 vCPUs (Intel Xeon).", "Together these used 12 vCPU-minutes."]}}